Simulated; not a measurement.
{"formula": "Li4Np3VSe8", "space_group": "R-3m", "property": "plasma frequency and Fermi velocity", "method": {"name": "r²SCAN", "program": "The DFT code and BoltzTraP2 26.3.1", "known_error": "In our tests on 28 metals, its plasma frequencies missed the measured ones by 13% in the median and were mostly too high, most of all in the magnets Fe and FeSn, at 1.7 and 2.6 times the measured."}, "notes": ["BoltzTraP2 interpolated the bands from 189 irreducible k-points. The sums over the Fermi surface are at 300 K, without spin–orbit coupling. The plasma frequency is Drude's, unscreened. All electrons are taken to have one mean free path λ, which isn't calculated. Correlations that make electrons heavier are left out.", "In reality an actinide's 5f bands are much changed by spin–orbit coupling and by correlation, which are left out, so these figures are only a rough guide wherever those bands reach the Fermi level.", "These are the figures of the magnetic order that is given, and can change much with that order.", "The remaining notes are on the crystal's structure and ground state.", "A partly filled 5f shell has several states in r²SCAN, and a calculation can end in one that is up to 0.1 eV per atom above the lowest, with another gap and another ranking of the magnetic orders.", "The ground state's moments on neptunium are the spins alone, without the orbital moments that spin–orbit coupling brings. The real moments on neptunium, and their order, may be quite different, or they may vanish.", "Without a U, r²SCAN can turn an insulating sulfide or selenide with moments into a metal, as r²SCAN did GaV₄S₈ in our tests, though most such metals had no gap in HSE06 either.", "r²SCAN can give a metal moments that are too large, or that the real one lacks, and can choose the wrong order."], "caution": "Some of these results are doubtful; see the notes after them.", "values": {"plasma_frequency_eV": 1.21, "rms_fermi_velocity_1e5_m_per_s": 2.58, "resistivity_times_mean_free_path_1e-16_ohm_m2": 89.9, "lowest_plasma_frequency_eV": 0.15, "highest_plasma_frequency_eV": 1.48, "resistivity_times_mean_free_path_along_best_axis_1e-16_ohm_m2": 60.3, "resistivity_times_mean_free_path_along_worst_axis_1e-16_ohm_m2": null, "spin_polarisation_of_current_percent": 100}, "structure": {"cell": {"a": 8.072, "c": 19.574}, "sites": [["Li", "3a", 0, 0, 0], ["Li", "9e", 0.5, 0, 0], ["Np", "9d", 0.5, 0, 0.5], ["V", "3b", 0, 0, 0.5], ["Se", "6c", 0, 0, 0.2538], ["Se", "18h", 0.1589, 0.8411, 0.5828]], "relaxed_in": "r²SCAN", "starting_structure": "a calculated one from the Alexandria database"}, "ground_state": {"method": "r²SCAN", "program": "dft", "energy_above_hull_meV_per_atom": 22, "magnetic_order": "ferromagnetic", "kind_of_order_is_decided_in_this_method": false}, "notes_on_the_results": {"notes": ["The plasma frequency is 1.48 eV in the ab plane and 0.15 along c, with a root mean square of 1.21.", "The resistivity times λ is 60.3 × 10⁻¹⁶ Ω m² in the ab plane and 4100 along c, with a harmonic mean of 89.9. A product of over 999 isn't given as a value, since it is only rough, and the k-mesh's noise can make it far too low.", "The mean plasma frequency is 1.21 eV for the majority spin and 0.00 eV for the minority spin, which add in squares. In these sums the two spins have 0.19 and 0.00 states per eV and atom. With one relaxation time, the current's spin polarisation is 100%, in favour of the majority spin.", "A plasma frequency under 0.2 eV may be mostly the k-mesh's noise.", "The remaining notes are on the crystal's structure and ground state.", "The magnetic order is undecided, since the lowest states are too close to rank with confidence.", "The ground state's Fermi level lies about 0.3 eV below a gap of about 0.8 eV, with 1 hole between them for every 16 atoms. r²SCAN puts the filled 5f levels of neptunium too high and the empty ones too low, which can close a gap, and then makes its magnetic order unreliable."]}, "run_times": {"this_property": ["r²SCAN single point with band energies, 5 runs (16 atoms, 676 k-points, spin-polarised): from 3.7 min (bands at 65 k-points) to 8.3 min (bands at 320 k-points) on 16 vCPUs (Intel Xeon), summing to 29 min.", "BoltzTraP2, band interpolation and Boltzmann transport, 3 runs (16 atoms, 8 bands): from 3 s (32 irreducible k-points) to 4 s (189 irreducible k-points) on 4 vCPUs, summing to 10 s.", "Together these used 7.8 vCPU-hours."]}}